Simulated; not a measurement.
{"step": "CF3C(O)CCO* → CC(CF3)O* + CO*", "face": "Ir(211)", "about": "Part of a network of reactions for the thermal atomic layer deposition of Ir on itself. The slab was cut from the crystal at rev-vdW-DF2's lattice (a = 3.859 Å), and is 8.5 Å thick, with its lowest 50% of atoms held. It has (111) terraces three atoms wide, between (100) steps. In rev-vdW-DF2's tests of this slab with Cl, CO and an adatom, a finer k-mesh than the energies' moved an energy of adsorption by up to 0.008 eV (0.4%), a wider cell (where the site was the same) by 0.009 eV (0.5%), and more held layers by 0.02 eV (1.2%), where the percentages are of those energies' mean size.", "method": "Plane-wave PAW DFT in our DFT code. rev-vdW-DF2 made the structures and vibrations, from starts that learned potentials proposed, and r²SCAN+rVV10, optB88-vdW and RPBE are single points on those structures. optB88-vdW is close kin to rev-vdW-DF2, so their agreement shows little, and RPBE has no dispersion, so it binds large fragments too weakly. A star marks what is adsorbed. Each fragment is alone in its cell on a clean face, where a film that grows is crowded and rough. Energies are electronic, with no zero-point energy unless they say so. The slab is Ir72, with its lowest 36 atoms held, in a cell of 1.09 nm² by 27.5 Å, with a dipole correction. Its k-mesh is 2×2 shifted for structures and 3×3 shifted for energies, which are extrapolated from a Gaussian smearing of 0.2 eV. Each energy had a search for lower electronic states. rev-vdW-DF2's also tested for a magnet, and the other methods have spin only where it found one. Wavenumbers are with the slab held still, so by the reduced mass the stretch of a bond to one of its atoms is too low, by up to about half where that atom is much the lighter. Reactants and products are each at their lowest found, and apart, from runs that aren't among those timed here. Atoms count as bonded within 1.22 times the sum of their covalent radii plus 0.1 Å, and hollows of different stacking aren't told apart.", "search": "The learned potential PET-MAD began 18 scans and 40 guesses with the bonds half made, and refined the lowest, which it also tried at 24 other places. Another learned potential climbed from 32 copies of the lowest tops. DFT tried 3 of the lowest paths, and a lower one may exist. Moves between sites and conformers are taken to be faster than the step. One calculator jumped between all these structures, which is the likely cause of any warning on its trajectory's energy.", "known_errors": ["Against 15 barriers of small molecules on Ru, Rh, Ir and NiAl, derived from measurements (three are those of functionals that match molecular beams, one of them RPBE), the mean absolute error was 0.41 eV (46% of the mean size) in rev-vdW-DF2, 0.50 (55%) in r²SCAN+rVV10, 0.35 (39%) in optB88-vdW and 0.16 (18%) in RPBE. On average rev-vdW-DF2 put the 7 from the gas 0.56 eV (77%) too low, the 5 splittings on the surface 0.29 eV (31%) too low and the 3 recombinations 0.28 eV (22%) too high. In rev-vdW-DF2, 29 differences between them of over 0.2 eV (0.87 on average) were 58% off, and 86% had the right sign. So rev-vdW-DF2 missed our pass mark (0.2 eV and 25%, with differences under 50% off and 85% right in sign). RPBE met it. Trends between faces are barely tested. No measured case had a halogen, a precursor or a large ligand, or was on Mo or a silicide.", "A random 162 steps were searched again on PET-MAD alone, about three times as hard and from another seed. In rev-vdW-DF2 its top was over 0.1 eV lower (about 14% of a typical barrier) in 24, and that much higher in 11. Only 10 of the lower ones were converged saddles that lead to the products, and those were at most 0.5 eV lower.", "As a test of the program alone, VASP made r²SCAN+rVV10 single points on the same structures for 1099 steps of smaller fragments without spin. Its barriers differed from our DFT code's by a mean 0.004 eV (0.6% of their mean size), and by at most 0.03."], "outcome": "The top is a saddle that was converged on DFT's forces, with a negative curvature along its mode. DFT relaxations from its two sides gave the structures before and after it. Those could stop at 0.05 eV/Å, so either may be a shelf and no true minimum.", "top_above_the_reactants_eV": {"rev-vdW-DF2": 0.7, "r²SCAN+rVV10": 0.71, "optB88-vdW": 0.64, "RPBE": 0.67, "range": "0.07 eV, 10% of their mean size (0.07 eV without RPBE)"}, "reaction_energy_eV": {"rev-vdW-DF2": -1.22, "r²SCAN+rVV10": -1.4, "optB88-vdW": -1.2, "RPBE": -1.33, "range": "0.20 eV, 16% of their mean size (0.20 eV without RPBE)", "signs": "agree"}, "rates": {"about": "By transition-state theory, at kT/h over the highest in free energy of the top and the two sides, with no tunnelling, diffusion or count of equivalent paths. Where two fragments meet, a constant is per site, and is to be multiplied by both coverages. The adsorbate's atoms vibrate harmonically on a rigid slab, with imaginary modes and those under 50 cm⁻¹ raised to that, which understates the entropy of what is loosely bound.", "°C": [200, 300, 400], "forward": {"rev-vdW-DF2_zero_point_change_to_the_top_eV": -0.08, "rev-vdW-DF2_prefactor_over_the_top_at_300_°C_per_s": "3.5e+13", "log10_rate_constant_per_s": {"rev-vdW-DF2": [6.9, 8.1, 9.0], "r²SCAN+rVV10": [6.7, 8.0, 8.9], "optB88-vdW": [7.4, 8.6, 9.4], "RPBE": [7.1, 8.3, 9.2], "range": [0.7, 0.6, 0.5], "range_without_RPBE": [0.7, 0.6, 0.5]}}, "backward": {"rev-vdW-DF2_zero_point_change_to_the_top_eV": -0.01, "rev-vdW-DF2_prefactor_over_the_top_at_300_°C_per_s": "2.8e+12", "log10_rate_constant_per_s": {"rev-vdW-DF2": [-7.9, -4.3, -1.8], "r²SCAN+rVV10": [-9.9, -6.0, -3.2], "optB88-vdW": [-7.2, -3.7, -1.3], "RPBE": [-8.8, -5.1, -2.4], "range": [2.7, 2.3, 1.9], "range_without_RPBE": [2.7, 2.3, 1.9]}}}, "in_rev-vdW-DF2": {"apart": {"CF3C(O)CCO*": "O to 1 Ir (×2); C to 1 Ir; C to 2 Ir", "CC(CF3)O*": "C to 3 Ir; C to 1 Ir; O to 1 Ir", "CO*": "C to 1 Ir"}, "along_the_path": {"before": {"eV_against_the_top_on_the_structures_mesh": -0.37, "parting_C2–C3_Å": 1.51, "bonded": "C to 1 Ir; C to 2 Ir; O to 1 Ir"}, "top": {"eV_against_the_top_on_the_structures_mesh": 0.0, "parting_C2–C3_Å": 1.97, "bonded": "C to 1 Ir; C to 2 Ir; O to 1 Ir"}, "after": {"eV_against_the_top_on_the_structures_mesh": -1.85, "parting_C2–C3_Å": 4.62, "bonded": "C to 1 Ir; C to 4 Ir; O to 1 Ir"}}, "at_the_top": {"bonds_to_the_slab_Å": {"C2–Ir(s)": [2.01], "C3–Ir(s)": [2.03, 2.04], "O5–Ir(s)": [2.12]}, "own_bonds_Å": {"O1–C2": 1.18, "C3–C4": 1.42, "C4–O5": 1.28, "C4–C6": 1.54, "C6–F7": 1.35, "C6–F8": 1.35, "C6–F9": 1.35}, "bader_charge_e": -0.76, "bader_charges_e": {"O1": -1.07, "C2": 0.91, "C3": -0.3, "C4": 0.79, "O5": -1.01, "C6": 1.79, "F7": -0.63, "F8": -0.62, "F9": -0.61}, "work_function_eV": {"clean": 5.53, "with_it": 5.98}, "d_band_centre_of_the_bonded_atoms_when_clean_eV": -2.08, "largest_move_of_a_slab_atom_Å": 0.1, "wavenumbers_cm-1": "471i 30 39 63 88 132 168 172 233 258 313 368 391 444 470 501 538 641 680 700 830 1089 1113 1131 1288 1349 1796", "structure_Å": "O1 0.00 0.00 2.33; C2 -0.06 -0.59 1.31; C3 1.62 -1.40 0.69; C4 2.70 -1.33 1.60; O5 3.86 -0.87 1.33; C6 2.57 -1.79 3.06; F7 1.40 -2.43 3.28; F8 3.57 -2.64 3.37; F9 2.64 -0.74 3.90; Ir(s) -1.50 -1.19 0.05; Ir(s) 2.00 -1.12 -1.29; Ir(s) 0.55 -2.99 0.01; Ir(s) 4.47 -0.30 -0.62"}}, "run_times": ["a search for a fragment's poses with the learned potential PET-MAD (81 atoms): 828 s on 16 vCPUs (Intel Xeon).", "a search for a step's saddles with the learned potential PET-MAD (81 atoms): 559 s on 16 vCPUs (AMD EPYC).", "rev-vdW-DF2 search for a saddle and its ends in our DFT code, with the learned potential PET-MAD choosing the steps (81 atoms): 1,469 s on 16 vCPUs (AMD EPYC).", "rev-vdW-DF2 relaxation of a slab in our DFT code (72 atoms): 37 s on 16 vCPUs (AMD EPYC).", "rev-vdW-DF2 single point on a slab in our DFT code, with a search for lower electronic states, 3 runs (72 to 81 atoms): 43 to 546 s each on 16 vCPUs (AMD EPYC).", "r²SCAN+rVV10 single point on a slab in our DFT code, with a search for lower electronic states, 2 runs (72 to 81 atoms): 288 to 302 s each on 16 vCPUs (AMD EPYC, Intel Xeon).", "optB88-vdW single point on a slab in our DFT code, with a search for lower electronic states, 2 runs (72 to 81 atoms): 76 to 81 s each on 16 vCPUs (AMD EPYC).", "RPBE single point on a slab in our DFT code, with a search for lower electronic states, 2 runs (72 to 81 atoms): 53 to 72 s each on 16 vCPUs (AMD EPYC, Intel Xeon).", "searches for saddles and their ends with a learned potential, and not DFT (81 atoms): 25 s on one shared H100.", "rev-vdW-DF2 force constants of an adsorbate by finite differences in our DFT code, 2 runs (81 atoms): 525 to 788 s each on 16 vCPUs (AMD EPYC, Intel Xeon)."]}